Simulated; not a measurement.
{"formula": "Ce2Cu2Cd", "space_group": "C2/m", "property": "a calculation that gave no result", "of": {"calculation": "small strains"}, "method": {"name": "small strains, for the crystal as relaxed in r²SCAN", "program": "The DFT code for the ground state"}, "notes": ["The remaining notes are on the crystal's structure and ground state.", "r²SCAN leaves the 4f electron of trivalent Ce at the Fermi level, which can make an insulator a metal. A partly filled 4f shell has several states in r²SCAN, and a calculation can end in one that is up to 0.1 eV per atom above the lowest.", "r²SCAN can give a metal moments that are too large, or that the real one lacks, and can choose the wrong order."], "caution": "The crystal's structure or ground state is in some doubt; see the notes after the results.", "structure": {"cell": {"a": 8.616, "b": 7.47, "c": 7.546, "beta": 106.7}, "sites": [["Ce", "4i", 0.1803, 0, 0.7342], ["Ce", "4i", 0.3139, 0, 0.2653], ["Cu", "8j", 0.1015, 0.2537, 0.4066], ["Cd", "4g", 0, 0.2564, 0]], "relaxed_in": "r²SCAN", "starting_structure": "a calculated one from the Materials Project"}, "ground_state": {"method": "r²SCAN", "program": "dft", "energy_above_hull_meV_per_atom": 0, "magnetic_order": "antiferromagnetic"}, "notes_on_the_results": {"notes": ["A strained cell's electrons did not reach self-consistency.", "The remaining notes are on the crystal's structure and ground state.", "In its magnetic order, a distortion shifts atoms by up to 0.02 Å, which is averaged out in the structure that is given."]}, "run_times": {"this_calculation": ["r²SCAN relaxation in a fixed cell for the elastic constants, with its SCF unconverged, 13 runs (20 atoms, 192 k-points, spin-polarised): 8.4 to 28 min each on 16 vCPUs (AMD EPYC), summing to 3.3 h."]}}